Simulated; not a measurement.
{"formula": "Pb2TeO5", "space_group": "C2/c", "property": "lattice thermal conductivity", "of": {"temperature_K": 600}, "method": {"name": "the phonons' Boltzmann equation with three-phonon, four-phonon and isotope scattering, and wave-like tunnelling between branches, on forces from r²SCAN", "program": "The DFT code, phono3py 4.13 and FourPhonon 1.3, with our own scripts for the force constants", "known_error": "In our tests near 300 K, some in PBEsol, crystals that were too anharmonic for this method or had imaginary modes came out at 0.3 to 4 times the measured value."}, "notes": ["Wavevectors q are in the reciprocal axes of the conventional cell.", "The vibrations are calculated without spin–orbit coupling, which can shift them with such heavy atoms.", "The remaining notes are on the crystal's structure and ground state.", "The gap in r²SCAN is typically 20 to 30% too narrow, by our tests.", "With spin–orbit coupling a gap in r²SCAN is usually too narrow, so it needn't be nearer the real one than the gap without."], "caution": "Some of these results are doubtful; see the notes after them.", "structure": {"cell": {"a": 13.125, "b": 5.761, "c": 7.564, "beta": 123.87}, "sites": [["Pb", "8f", 0.1587, 0.4907, 0.0026], ["Te", "4a", 0, 0, 0], ["O", "4e", 0, 0.1247, 0.25], ["O", "8f", 0.0553, 0.2978, 0.6282], ["O", "8f", 0.165, 0.1102, 0.1304]], "relaxed_in": "r²SCAN", "starting_structure": "a measured one from the Crystallography Open Database"}, "values": {"conductivity_W_per_m_K": null}, "ground_state": {"method": "r²SCAN", "program": "dft", "energy_above_hull_meV_per_atom": 0, "magnetic_order": "none"}, "notes_on_the_results": {"notes": ["The conductivity isn't settled, since at 600 K the calculated widths of its phonons are on average 11.4% of their frequencies, and we trust this perturbation theory only up to 8%. The fitted force constants give no imaginary phonon.", "The solution itself came to 0.98 W/(m K), as a mean over directions. That and the figures below may be far off, and count as no values. In our tests, crystals that were too anharmonic mostly came out at 0.4 to 0.9 times their measured conductivities, but CuI at 4 times. The force constants were fitted to the forces in 86 randomly displaced supercells, with Born charges found by perturbation theory with r²SCAN.", "By direction, the solution came to 0.87 W/(m K) along a, 0.94 along b and 1.23 along c, and its principal values are 0.77, 0.94 and 1.23. The lowest lies 6° from the normal to b and c.", "The heat capacity is 2.63 MJ/(m³ K). In displacements as large as classical thermal motion's, the cubic forces are 21% of the harmonic ones. The strongest bonds set that figure, which says little of a loosely held atom. Over all the modes, most of which carry little heat, the phonons' widths are on average 11.4% of their frequencies. Four-phonon collisions make 26% of the scattering of those that carry the heat.", "Half of the heat is carried by phonons below 73 cm⁻¹, and nine tenths below 478, in a spectrum that reaches 703 and whose widest gap runs from 490 to 526. Half is carried by free paths of over 0.86 nm, in modes that hold 4.5% of the heat capacity. Half is carried by phonons that are faster than 1.7 km/s, and half by those that live longer than 0.65 ps. These medians follow whichever modes still carry the heat, so more scattering can raise them.", "By frequency, in steps of 100 cm⁻¹ from zero, the shares of the heat are 56, 11, 9, 8, 6, 4 and 6%. By branch, counted from the lowest at each wavevector, the first 6 carry 15, 19, 9, 2, 2 and 1%, and the other 42 together 52%.", "These are the 8 modes with the largest shares of the heat on this mesh of 378 wavevectors, each with its number of equivalent wavevectors, its frequency, speed and lifetime, and their joint share: branch 2 at q = (0, 1/9, 1/7), ×4, 24 cm⁻¹, 2.3 km/s, 9.4 ps, 3.0%; branch 2 at q = (0, 0, 1/7), ×2, 19 cm⁻¹, 2.3 km/s, 15 ps, 2.8%; branch 2 at q = (1/3, 1/9, −1/7), ×4, 25 cm⁻¹, 2.1 km/s, 8.0 ps, 2.4%; branch 2 at q = (1/3, 0, −1/7), ×2, 19 cm⁻¹, 2.1 km/s, 12 ps, 2.2%; branch 1 at q = (0, 1/9, 0), ×2, 11 cm⁻¹, 1.7 km/s, 25 ps, 2.1%; branch 3 at q = (0, 0, 1/7), ×2, 34 cm⁻¹, 3.8 km/s, 3.8 ps, 2.0%; branch 3 at q = (0, 1/9, 0), ×2, 23 cm⁻¹, 3.4 km/s, 5.9 ps, 1.9%; branch 3 at q = (1/3, 0, −1/7), ×2, 30 cm⁻¹, 3.4 km/s, 3.8 ps, 1.8%. The modes nearest Γ also stand for the longer waves that the mesh misses, so their shares, and those of the lowest frequencies, depend on the mesh. The four-phonon rates are sampled at random, so the lifetime and share of a mode that is scattered mostly that way can be far off.", "It would be 22% higher without four-phonon scattering, the same with one isotope of each element, and the same by relaxation times, which treat every collision as resisting the flow. Tunnelling between modes gives 53% of it, or 0.52 W/(m K), which is left out of the shares of the heat above. Our own correction for the longest sound waves, which phono3py's mesh samples poorly, gives 5% of the conductivity. In grains of 100 nm, whose walls scatter every phonon, it is 0.95 W/(m K), or 97% as much. That includes 0.52 W/(m K) of tunnelling, which was calculated again with the walls' scattering added to the modes' widths. Of the heat in those grains, tunnelling aside, half is carried below 87 cm⁻¹ and nine tenths below 544, and the lowest three branches carry 39%. With tunnelling, the conductivity within such a grain is 0.85 W/(m K) along a, 0.91 along b and 1.19 along c. Tunnelling isn't calculated again for the mean values without four-phonon scattering and with one isotope of each element, but is held at 0.52 W/(m K).", "By the fitted force constants, the lowest optical mode at Γ is 42 cm⁻¹, with 93% of its kinetic energy on Pb; and the lowest mode of the waves that double the cell, at the zone-boundary point q = (1, 0, 0), is 37 cm⁻¹, with 91% of its kinetic energy on Pb. Under 40 cm⁻¹ the fit can be off by tens of cm⁻¹, and can hide a weak instability. A mode can be low because its atoms are heavy, so these shares needn't show which atom is held most loosely.", "At 600 K its phonons are strongly damped. Heat then also shifts their frequencies, which is left out, and can change the value by a third or more.", "A separate calculation of its harmonic spectrum, by frozen waves, found no imaginary mode at its own wavevectors."]}, "run_times": {"this_property": ["Drawing of randomly displaced supercells: 2 s on 4 vCPUs (Intel Xeon).", "r²SCAN single point, 90 runs: from 10 s (48 atoms, 6 k-points) to 1.9 min (64 atoms, 6 k-points) on 4 vCPUs, summing to 48 min.", "r²SCAN DFPT permittivity and Born charges with their ground state (16 atoms, 72 k-points, further k-points of its own for the field's response): 18 s on 16 vCPUs (AMD EPYC).", "phono3py and FourPhonon, phonon Boltzmann transport with three-phonon scattering and randomly sampled four-phonon processes, after a fit of force constants to given forces (16 atoms, 378 three-phonon q-points): 6.5 min on 16 vCPUs (AMD EPYC).", "Together these used 5.0 vCPU-hours."]}}